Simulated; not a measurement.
{"formula": "BaPdAuGa2", "space_group": "P4/nmm", "property": "electric field gradients and quadrupole couplings", "method": {"name": "r²SCAN", "program": "our DFT code", "known_error": "These runs use's own PAW data, which differ from the ground state's."}, "notes": ["The gradients are for atoms at rest. Vzz is the tensor's principal value of largest size. A coupling is the size of eQVzz/h, for the isotope's tabulated quadrupole moment Q (Stone, IAEA, INDC(NDS)-0833, 2021). A site's number counts its element's sites in the structure's order.", "Spin–orbit coupling is left out, which can move the gradients at and beside Au. In our tests it moved some heavy elements' by next to nothing, and Bi's in Bi₂Se₃ by over half."], "caution": "Some of these results are doubtful; see the notes after them.", "structure": {"origin_choice": 2, "cell": {"a": 4.577, "c": 10.516}, "sites": [["Ba", "2c", 0.25, 0.25, 0.2445], ["Pd", "2a", 0.75, 0.25, 0], ["Au", "2c", 0.25, 0.25, 0.6317], ["Ga", "2b", 0.75, 0.25, 0.5], ["Ga", "2c", 0.25, 0.25, 0.8925]], "relaxed_in": "r²SCAN", "starting_structure": "a calculated one from the Open Quantum Materials Database"}, "values": {"sites": {"Ba": {"Vzz_1e21_V_per_m2": null}, "Pd": {"Vzz_1e21_V_per_m2": 8.91, "asymmetry": 0.0, "isotope": "105Pd", "quadrupole_coupling_size_MHz": 142, "highest_NQR_line_MHz": 42.6}, "Au": {"Vzz_1e21_V_per_m2": -4.19, "asymmetry": 0.0, "Vzz_axis": "along c (towards a neighbouring Ga)", "isotope": "197Au", "quadrupole_coupling_size_MHz": 55.4, "highest_NQR_line_MHz": 27.7}, "Ga1": {"Vzz_1e21_V_per_m2": -3.04, "asymmetry": 0.0, "isotope": "69Ga", "quadrupole_coupling_size_MHz": 12.6, "highest_NQR_line_MHz": 6.29}, "Ga2": {"Vzz_1e21_V_per_m2": -0.82, "asymmetry": 0.0, "isotope": "69Ga", "quadrupole_coupling_size_MHz": 3.39, "highest_NQR_line_MHz": 1.69}}}, "ground_state": {"method": "r²SCAN", "program": "our DFT code", "energy_above_hull_meV_per_atom": 23, "magnetic_order": "none"}, "notes_on_the_results": {"notes": ["In 10²¹ V/m², Vzz comes out as +0.06 (asymmetry 0.00) at Ba. That isn't given as a value, since it changes much with the k-points.", "By Löwdin's projections in our DFT code, Au's d orbitals hold 9.57 electrons, and dxy + dx²−y² − (dxz + dyz)/2 − dz² is −0.02, with z along the axis of Vzz. These counts move charge from anions to cations, so they compare only between sites with like neighbours, and to about 0.03 electron. A positive imbalance makes Vzz more positive, but uneven p orbitals, which aren't counted, often outweigh it.", "The gradient at Pd is what is left of large parts that cancel. In our repeats of gradients over 0.3 × 10²¹ V/m² that passed our other checks, our DFT code's and VASP's sizes differed by over a quarter at 3 of 36 sites of Pd.", "The gradient at Au is less sure than the known error says. Those of linear gold(I) were 11 to 38% too small, and those of square-planar gold(III) up to 1.9 mm/s off, most of all where the measured one is near zero.", "At Pd, Ga1 and Ga2, a coarser mesh of k-points may change the gradient by up to a quarter, or by 0.04 × 10²¹ V/m² where it is small."]}, "run_times": {"this_property": ["Our DFT code, r²SCAN single point with electric field gradients (10 atoms, 1,800 k-points): 2.2 min on 4 vCPUs (Intel Xeon).", "Our DFT code, r²SCAN single point with electric field gradients on a coarser k-mesh as a check (10 atoms, 800 k-points): 68 s on 4 vCPUs (Intel Xeon).", "Our DFT code, r²SCAN single point (10 atoms, 384 k-points): 30 s on 4 vCPUs (AMD EPYC).", "Together these used 15 vCPU-minutes."]}}